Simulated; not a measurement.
{"formula": "NiRhZnAl", "space_group": "F-43m", "property": "orbital make-up of the electronic states", "method": {"name": "r²SCAN, with Löwdin's projections of the states", "program": "our DFT code", "known_error": "In our tests on 61 crystals, our DFT code and VASP agreed within 0.05 eV on a centre and 1 point on a share nine times in ten, but another choice of orbitals often changes a share by 10 to 60% of itself, and typically moves a centre by 0.1 eV, or by 0.3 for an early metal's d and 0.7 for a metal's p."}, "notes": ["Our DFT code projects the states on free atoms' orbitals, made orthogonal by Löwdin's method, and our own script averages over energy, so counts and shares are approximate.", "A shell's centre is the mean energy of the middle 80% of its filled states, over all its element's atoms, and its marks are the means around their 10% and 90% points. Its count includes its share of the bonds, so a formally empty shell has one too.", "In our tests against measurement (in arXiv:1505.05245 and arXiv:2007.11150), r²SCAN put the d states of Zn and Cd 1.6 to 3.2 eV too high.", "Energies are from the Fermi level, and states are counted down to −12 eV, or −17 for Zn 3d and Al 3p. A shell may have gaps between its marks, so its centre is a mean and needn't be a level. Weight in a distant band can pull a mark far out, and the centre too.", "Densities of states are of both spins, and are converged to about 5%, except beside narrow peaks and in dips. Those at the Fermi level are averaged over about 0.1 eV, so beside a steep edge they take in its tail.", "The rest of the states lies in shells that aren't named, such as most elements' outer s, or in no orbital, as between the atoms. Most metals' empty p shells aren't projected on, so their neighbours' counts and shares take in part of that weight."], "structure": {"cell": {"a": 5.851}, "sites": [["Ni", "4a", 0, 0, 0], ["Rh", "4b", 0.5, 0.5, 0.5], ["Zn", "4c", 0.25, 0.25, 0.25], ["Al", "4d", 0.75, 0.75, 0.75]], "relaxed_in": "r²SCAN", "starting_structure": "a calculated one from the Open Quantum Materials Database"}, "values": {"filled_shells": {"Ni 3d": {"electrons_per_atom": 9.0, "centre_eV": -2.19, "lower_mark_eV": -3.8, "upper_mark_eV": -1.3}, "Rh 4d": {"electrons_per_atom": 8.7, "centre_eV": -3.19, "lower_mark_eV": -5.7, "upper_mark_eV": -1.5}, "Zn 3d": {"electrons_per_atom": 9.9, "centre_eV": -7.67, "lower_mark_eV": -8.0, "upper_mark_eV": -6.7}, "Al 3p": {"electrons_per_atom": 2.5, "centre_eV": -4.39, "lower_mark_eV": -7.9, "upper_mark_eV": -1.4}}, "states_at_the_fermi_level_per_eV_per_atom": 0.45, "mean_states_per_eV_per_atom_in_ranges_from_the_fermi_level": {"−1.5 to 0 eV": 0.4, "−0.3 to 0 eV": 0.3, "0 to 0.3 eV": 0.57, "0 to 1.5 eV": 0.38}, "shares_at_the_fermi_level_percent": {"Ni 3d": 36, "Rh 4d": 29, "Al 3p": 20, "Zn 3d": 1, "the rest": 15}, "states_at_the_fermi_level_per_eV_per_atom_of_its_element": {"Ni 3d": 0.65, "Rh 4d": 0.52, "Zn 3d": 0.01, "Al 3p": 0.36}}, "ground_state": {"method": "r²SCAN", "program": "our DFT code", "energy_above_hull_meV_per_atom": 66, "magnetic_order": "none"}, "notes_on_the_results": {"notes": ["Within 1.5 eV of the Fermi level the density of states, per eV and atom and averaged over about 0.1 eV, is highest (1.73) at the lower end of that range. Within 1.5 eV of the Fermi level it is lowest (0.17) at −0.55 eV."]}, "run_times": {"this_property": ["Our DFT code, r²SCAN single point with density of states (4 atoms, 11×11×11 k-mesh, 19×19×19 k-mesh for the density of states): 20 s on 4 vCPUs (AMD EPYC)."]}}